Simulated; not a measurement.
{"formula": "FrPbI2Br", "space_group": "P4/mmm", "property": "orbital make-up of the electronic states", "method": {"name": "r²SCAN+rVV10, with Löwdin's projections of the states", "program": "our DFT code", "known_error": "In our tests on 61 crystals, our DFT code and VASP agreed within 0.05 eV on a centre and 1 point on a share nine times in ten, but another choice of orbitals often changes a share by 10 to 60% of itself, and typically moves a centre by 0.1 eV, or by 0.3 for an early metal's d and 0.7 for a metal's p."}, "notes": ["Our DFT code projects the states on free atoms' orbitals, made orthogonal by Löwdin's method, and our own script averages over energy, so counts and shares are approximate.", "A shell's centre is the mean energy of the middle 80% of its filled states, over all its element's atoms, and its marks are the means around their 10% and 90% points. Its count includes its share of the bonds, so a formally empty shell has one too.", "Energies are from the valence-band top, and states are counted down to −17 eV. A shell may have gaps between its marks, so its centre is a mean and needn't be a level. Weight in a distant band can pull a mark far out, and the centre too.", "The shares of the highest filled and the lowest empty state are means over any states that are degenerate with them. Those within 0.3 eV can differ, since a flatter band nearby can outweigh that state.", "The rest of the states lies in shells that aren't named, such as most elements' outer s, or in no orbital, as between the atoms. Most metals' empty p shells aren't projected on, so their neighbours' counts and shares take in part of that weight.", "These states are calculated without spin–orbit coupling, which would split Br 4p, I 5p and Pb 6p, and could mix or swap the make-up of the band edges.", "The remaining notes are on the crystal's structure and ground state.", "Nearly all the compounds of Fr from which the hull is built are copies of like elements' compounds, so a missing competing phase is likelier than usual.", "Without spin–orbit coupling, the gap in r²SCAN+rVV10 of a compound of Pb, Bi or Po can be far wider than the real one, as it is in PbTe and Bi₂Te₃.", "With spin–orbit coupling a gap in r²SCAN+rVV10 is usually too narrow, so it needn't be nearer the real one than the gap without."], "values": {"filled_shells": {"Pb 6s": {"electrons_per_atom": 1.9, "centre_eV": -7.44, "lower_mark_eV": -9.9, "upper_mark_eV": -1.5}, "Pb 6p": {"electrons_per_atom": 1.6, "centre_eV": null, "lower_mark_eV": null, "upper_mark_eV": -2.0}, "I 5p": {"electrons_per_atom": 5.4, "centre_eV": -2.05, "lower_mark_eV": -3.5, "upper_mark_eV": -1.4}, "Br 4p": {"electrons_per_atom": 5.5, "centre_eV": -2.42, "lower_mark_eV": -3.9, "upper_mark_eV": -1.5}}, "shares_within_0.3_eV_of_the_valence_band_top_percent": {"I 5p": 45, "Pb 6s": 27, "Br 4p": 19, "Pb 6p": 7, "the rest": 2}, "shares_within_0.3_eV_of_the_conduction_band_bottom_percent": {"Pb 6p": 81, "I 5p": 4, "Br 4p": 1, "the rest": 14}, "shares_of_the_highest_filled_state_percent": {"I 5p": 50, "Pb 6s": 30, "Br 4p": 20}, "shares_of_the_lowest_empty_state_percent": {"Pb 6p": 86, "the rest": 14}}, "structure": {"cell": {"a": 6.292, "c": 5.876}, "sites": [["Fr", "1a", 0, 0, 0], ["Pb", "1d", 0.5, 0.5, 0.5], ["I", "2e", 0, 0.5, 0.5], ["Br", "1c", 0.5, 0.5, 0]], "relaxed_in": "r²SCAN+rVV10", "starting_structure": "a guess, made by putting other elements into another crystal's structure, with its cell estimated from like compounds, by learned potentials and a fit to DFT's volumes"}, "ground_state": {"method": "r²SCAN+rVV10", "program": "our DFT code", "energy_above_hull_meV_per_atom": 37, "magnetic_order": "none"}, "notes_on_the_results": {"notes": ["Part of Pb 6p lies far down, among the s bands, which pull its lower mark down to −13.0 eV, and can pull its centre too, which comes out at −4.56 eV, so neither is given as a value."]}, "run_times": {"this_property": ["Our DFT code, r²SCAN+rVV10 single point with density of states (5 atoms, 80 k-points, 810-point k-mesh for the density of states): 23 s on 16 vCPUs (Intel Xeon)."]}}